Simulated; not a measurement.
{"formula": "MgFeRuP2", "space_group": "I-4m2", "property": "electric field gradients and quadrupole couplings", "method": {"name": "r²SCAN", "program": "dft", "known_error": "In our tests on 74 crystals, none a known magnet or with a U, 83 quadrupole couplings lay typically 10% from the measured ones, but small ones can be far off, and in four salts with nearly degenerate d orbitals Fe's Mössbauer splittings were mostly 1.6 to 3 times too large."}, "notes": ["The gradients are for atoms at rest. Vzz is the tensor's principal value of largest size. A coupling is the size of eQVzz/h, for the isotope's tabulated quadrupole moment Q (Stone, IAEA, INDC(NDS)-0833, 2021).", "The remaining notes are on the crystal's structure and ground state.", "r²SCAN puts the magnetic metals Cr, Fe and Co too low in energy beside many of their compounds, so one that has been made can seem unstable, most of all where that element is among its competing phases.", "r²SCAN can give a metal moments that are too large, or that the real one lacks, and can choose the wrong order."], "caution": "Some of these results are doubtful; see the notes after them.", "values": {"sites": {"Mg": {"Vzz_1e21_V_per_m2": -0.88, "asymmetry": 0.01, "Vzz_axis": "along c", "isotope": "25Mg", "quadrupole_coupling_size_MHz": 4.25, "highest_NQR_line_MHz": 1.27}, "Fe": {"Vzz_1e21_V_per_m2": -0.84, "asymmetry": 0.98}, "Ru": {"Vzz_1e21_V_per_m2": 1.69, "asymmetry": 0.86, "isotope": "101Ru", "quadrupole_coupling_size_MHz": 18.8, "highest_NQR_line_MHz": 5.07}, "P": {"Vzz_1e21_V_per_m2": 2.35, "asymmetry": 0.22}}}, "structure": {"cell": {"a": 3.918, "c": 9.083}, "sites": [["Mg", "2a", 0, 0, 0], ["Fe", "2c", 0, 0.5, 0.25], ["Ru", "2d", 0, 0.5, 0.75], ["P", "4e", 0, 0, 0.3764]], "relaxed_in": "r²SCAN", "starting_structure": "a calculated one from the Alexandria database"}, "ground_state": {"method": "r²SCAN", "program": "dft", "energy_above_hull_meV_per_atom": 78, "magnetic_order": "antiferromagnetic"}, "notes_on_the_results": {"notes": ["At Fe, Ru and P, a coarser mesh of k-points may change the gradient by up to a quarter, or by 0.04 × 10²¹ V/m² where it is small.", "The gradients are those of the magnetic state, whose order, uneven filling of the orbitals or slight distortion can give a site a gradient or an asymmetry that the structure's symmetry forbids. Where it makes a site's atoms differ, the largest is given. Vzz runs from +2.11 to +2.35 at P. An NQR line leaves out the hyperfine field of that order, which would split it.", "Where the asymmetry is near 1, Vzz's sign and axis say little."]}, "run_times": {"this_property": ["r²SCAN single point with electric field gradients, 2 runs (10 atoms, spin-polarised): 1.7 min (1,470 k-points) and 3.1 min (3,159 k-points) on 16 vCPUs (AMD EPYC)."]}}